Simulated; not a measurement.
{"formula": "Cs2LiVO4", "space_group": "Cmc2_1", "property": "orbital make-up of the electronic states", "method": {"name": "r²SCAN, with Löwdin's projections of the states", "program": "our DFT code", "known_error": "In our tests on 61 crystals, our DFT code and VASP agreed within 0.05 eV on a centre and 1 point on a share nine times in ten, but another choice of orbitals often changes a share by 10 to 60% of itself, and typically moves a centre by 0.1 eV, or by 0.3 for an early metal's d and 0.7 for a metal's p."}, "notes": ["Our DFT code projects the states on free atoms' orbitals, made orthogonal by Löwdin's method, and our own script averages over energy, so counts and shares are approximate.", "A shell's centre is the mean energy of the middle 80% of its filled states, over all its element's atoms, and its marks are the means around their 10% and 90% points. Its count includes its share of the bonds, so a formally empty shell has one too.", "What a shell has below the lowest energy that is counted, as in the 2s bands of N, O and F, is left out, so its count can be short.", "Energies are from the valence-band top, and states are counted down to −12 eV, or −17 for Cs 5p. A shell may have gaps between its marks, so its centre is a mean and needn't be a level. Weight in a distant band can pull a mark far out, and the centre too.", "The shares of the highest filled and the lowest empty state are means over any states that are degenerate with them. Those within 0.3 eV can differ, since a flatter band nearby can outweigh that state.", "The rest of the states lies in shells that aren't named, such as most elements' outer s, or in no orbital, as between the atoms. Most metals' empty p shells aren't projected on, so their neighbours' counts and shares take in part of that weight.", "The empty d shell of Cs isn't projected on, so the other atoms' shares take in part of that weight.", "These states are calculated without spin–orbit coupling, which would split Cs 5p.", "The remaining notes are on the crystal's structure and ground state.", "In a chromate or an alkali metal's vanadate, the gap in r²SCAN can be too wide, as four were by 15 to 23% in our tests."], "values": {"filled_shells": {"Cs 5p": {"electrons_per_atom": 5.9, "centre_eV": -6.56, "lower_mark_eV": -7.0, "upper_mark_eV": -5.8}, "V 3d": {"electrons_per_atom": 3.0, "centre_eV": -2.44, "lower_mark_eV": -2.8, "upper_mark_eV": -2.1}, "O 2p": {"electrons_per_atom": 5.0, "centre_eV": -1.39, "lower_mark_eV": -2.6, "upper_mark_eV": -0.2}}, "shares_within_0.3_eV_of_the_valence_band_top_percent": {"O 2p": 97, "the rest": 3}, "shares_within_0.3_eV_of_the_conduction_band_bottom_percent": {"V 3d": 66, "O 2p": 26, "the rest": 7}, "shares_of_the_highest_filled_state_percent": {"O 2p": 98, "the rest": 2}, "shares_of_the_lowest_empty_state_percent": {"V 3d": 65, "O 2p": 22, "the rest": 13}}, "structure": {"cell": {"a": 6.029, "b": 12.244, "c": 8.2}, "sites": [["Cs", "4a", 0, 0.0704, 0], ["Cs", "4a", 0, 0.3935, 0.1363], ["Li", "4a", 0, 0.2044, 0.4144], ["V", "4a", 0, 0.2999, 0.6961], ["O", "4a", 0, 0.1629, 0.6508], ["O", "4a", 0, 0.3612, 0.5084], ["O", "8b", 0.2344, 0.3356, 0.8021]], "relaxed_in": "r²SCAN", "starting_structure": "a measured one from the Crystallography Open Database"}, "ground_state": {"method": "r²SCAN", "program": "our DFT code", "energy_above_hull_meV_per_atom": 0, "magnetic_order": "none"}, "notes_on_the_results": {"notes": ["The highest energy at which Cs 5p holds most of the states is −6.02 eV, and the next band begins 3.15 eV above that."]}, "run_times": {"this_property": ["Our DFT code, r²SCAN single point with density of states (16 atoms, 75 k-points, 700-point k-mesh for the density of states): 43 s on 16 vCPUs (AMD EPYC)."]}}